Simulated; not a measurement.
{"formula": "MoMnAlC", "space_group": "P-3m1", "property": "Bader charges", "method": {"name": "r²SCAN, with Bader's analysis of the density", "program": "our DFT code", "known_error": "In our tests on over 100 crystals, our DFT code's and VASP's mean charges of an element differed by 0.01 e in the median, and by about 0.3 e at most, in perchlorates, where our DFT code's match a calculation with all the electrons."}, "notes": ["A Bader charge is not an oxidation state: in a salt it's usually smaller, and in an alloy it also counts how the atoms share the space.", "Our own script averages the atoms' charges, and gives any maximum of the density on a bond between two like atoms of a non-metal or metalloid to those atoms.", "Electrons between the atoms, as in an electride, count as an atom's unless the density has a maximum there.", "The remaining notes are on the crystal's structure and ground state.", "r²SCAN can give a metal moments that are too large, or that the real one lacks, and can choose the wrong order."], "structure": {"cell": {"a": 2.944, "c": 13.092}, "sites": [["Mo", "2d", "1/3", "2/3", 0.0954], ["Mn", "2d", "1/3", "2/3", 0.42], ["Al", "2d", "1/3", "2/3", 0.7405], ["C", "1a", 0, 0, 0], ["C", "1b", 0, 0, 0.5]], "relaxed_in": "r²SCAN", "starting_structure": "a calculated one from the Open Quantum Materials Database"}, "values": {"mean_charges_e": {"Mo": 0.24, "Mn": 0.56, "Al": 0.6, "C": -1.39}, "mean_basin_volumes_Å3": {"Mo": 15.8, "Mn": 11.4, "Al": 12.7, "C": 9.2}}, "ground_state": {"method": "r²SCAN", "program": "our DFT code", "energy_above_hull_meV_per_atom": 54, "magnetic_order": "antiferromagnetic"}, "run_times": {"this_property": ["Our DFT code, r²SCAN single point with Bader charges (16 atoms, 578 k-points, spin-polarised): 24 s on 16 vCPUs (AMD EPYC)."]}}